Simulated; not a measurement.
{"formula": "(VO)2(C2O4)(OH)2·2H2O", "space_group": "P-1", "property": "altermagnetism and spin splitting", "method": {"name": "r²SCAN+U+rVV10 (U = 1 eV on V)", "program": "dft", "known_error": "Its classing of a given order agreed with a second analysis for all 137 antiferromagnets in our tests, so it is as sure as the calculated order and structure."}, "notes": ["These values belong to the calculated collinear order, which may well not be the real one, and another order would have others.", "The remaining notes are on the crystal's structure and ground state.", "r²SCAN+U+rVV10 can choose the wrong magnetic order, or give one to a crystal that really has none.", "A U can give moments to a compound with one d electron that really has none, as it does the metal SrVO₃, and VO₂, whose ions really pair."], "caution": "The crystal's structure or ground state is in some doubt; see the notes after the results.", "values": {"is_altermagnet": false, "largest_spin_moment_within_a_sphere_μB": 0.72}, "structure": {"cell": {"a": 5.114, "b": 5.582, "c": 7.134, "alpha": 76.1, "beta": 69.3, "gamma": 76.23}, "sites": [["V", "2i", 0.0584, 0.2089, 0.3122], ["H", "2i", 0.1666, 0.6378, 0.2936], ["H", "2i", 0.2351, 0.125, 0.6317], ["H", "2i", 0.4642, 0.4544, 0.2744], ["C", "2i", 0.4034, 0.0557, 0.9343], ["O", "2i", 0.064, 0.1283, 0.5972], ["O", "2i", 0.1649, 0.1743, 0.017], ["O", "2i", 0.241, 0.6101, 0.6668], ["O", "2i", 0.2898, 0.4902, 0.2343], ["O", "2i", 0.5024, 0.0187, 0.7537]], "relaxed_in": "r²SCAN+U+rVV10 (U = 1 eV on V)", "starting_structure": "a calculated one from the Materials Cloud three-dimensional crystals database, as copied in the data set Massive Atomic Diversity"}, "ground_state": {"method": "r²SCAN+U+rVV10", "program": "dft", "energy_above_hull_meV_per_atom": 37, "magnetic_order": "antiferromagnetic", "kind_of_order_is_decided_in_this_method": false}, "notes_on_the_results": {"notes": ["In the calculated order, spins are parallel out to 4.50 Å, and opposed in all of the V–V pairs at 4.98 Å and in none at 5.11 Å. The real crystal's pattern can be another.", "It isn't an altermagnet, since a translation takes one spin's atoms to the other's, which makes the two spins' bands the same at every k-point. None of the orders that were searched is one.", "The remaining notes are on the crystal's structure and ground state.", "The magnetic order is undecided, since the lowest states are too close to rank with confidence.", "The gap depends on the order: in r²SCAN+U+rVV10 and on the same k-points, another state, with a net moment of 1.0 μB per formula unit, has a gap that is 0.11 eV narrower."]}}